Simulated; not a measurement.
{"formula": "VH2Cl6", "space_group": "C2", "property": "effective masses", "method": {"name": "r²SCAN+U+rVV10 without spin–orbit coupling or phonons, as the bare bands' conductivity masses, averaged over each edge's carriers at 300 K", "program": "The DFT code and BoltzTraP2 26.3.1"}, "notes": ["A carrier's mass is the harmonic mean over directions.", "The distance to the next band is the least at one k-point, among the states within 0.1 eV of the edge.", "A density-of-states mass is that of one band with both spins which would hold as many carriers.", "The moments are held in their order, which a real crystal may have lost at 300 K. Another order, even of nearly the same energy, can halve or double a heavy mass.", "Values are capped at 50 mₑ. A heavier mass is only rough, and the interpolation's noise can make it far too light.", "These masses can depend strongly on the U, and with the same U two codes differed by a quarter in one of our tests. Real carriers in such a crystal may hop as small polarons, which are left out.", "Coordinates of k are in the reciprocal axes of the conventional cell.", "The remaining notes are on the crystal's structure and ground state.", "In our tests on five chlorides and bromides, the gap in r²SCAN with a U was up to 1.5 eV too narrow.", "r²SCAN+U+rVV10 can choose the wrong magnetic order, or give one to a crystal that really has none.", "A U can give moments to a compound with one d electron that really has none, as it does the metal SrVO₃, and VO₂, whose ions really pair.", "With a U, an order of the d orbitals can distort a crystal far more than it really does."], "caution": "Some of these results are doubtful; see the notes after them.", "structure": {"cell": {"a": 11.885, "b": 15.174, "c": 5.229, "beta": 115.28}, "sites": [["V", "2a", 0, 0, 0], ["V", "2b", 0, 0.3474, 0.5], ["H", "4c", 0.1395, 0.6504, 0.7324], ["H", "4c", 0.1388, 0.6915, 0.2313], ["Cl", "4c", 0.1128, 0.0846, 0.3405], ["Cl", "4c", 0.1151, 0.9164, 0.8827], ["Cl", "4c", 0.1178, 0.2662, 0.8452], ["Cl", "4c", 0.1207, 0.4262, 0.386], ["Cl", "4c", 0.1353, 0.7481, 0.4162], ["Cl", "4c", 0.1376, 0.5942, 0.9201]], "relaxed_in": "r²SCAN+U+rVV10 (U = 1 eV on V)", "starting_structure": "a calculated one from the Alexandria database"}, "values": {"electron_mass_mₑ": 14, "electron_masses_by_direction_mₑ": {"along c": 5.0, "along b": "over 50", "normal to the bc plane": "over 50"}, "electron_density_of_states_mass_mₑ": 6.5, "effective_density_of_conduction_states_at_300_K_per_cm3": 4.2e+20, "conduction_bottom_at": "zone-boundary point k = (0, 1, 0)", "distance_to_the_next_conduction_band_of_its_spin_eV": 0.04, "distance_to_the_conduction_bottom_of_the_other_spin_eV": 0.89, "hole_mass_mₑ": 7.4, "hole_masses_by_direction_mₑ": {"at 2° from c": 2.9, "at 2° from the normal to the bc plane": 23, "along b": "over 50"}, "hole_density_of_states_mass_mₑ": 6.1, "effective_density_of_valence_states_at_300_K_per_cm3": 3.8e+20, "valence_top_at": "near k = (0.51, 0, −0.53)", "distance_to_the_next_valence_band_of_its_spin_eV": 0.0, "distance_to_the_valence_top_of_the_other_spin_eV": 1.64}, "ground_state": {"method": "r²SCAN+U+rVV10", "program": "dft", "energy_above_hull_meV_per_atom": 12, "magnetic_order": "ferromagnetic", "kind_of_order_is_decided_in_this_method": false}, "notes_on_the_results": {"notes": ["Electrons, whose edge lies at the zone-boundary point k = (0, 1, 0): 4.96 mₑ along c, 130 along b and 360 normal to the bc plane, with a harmonic mean of 14.1. Their density-of-states mass, that of one band with both spins which would hold as many carriers as all their valleys do, is 6.52 mₑ. At the edge's own wavevector, the next band of its spin lies 0.11 eV higher. Among the states within 0.1 eV of the edge, that vertical distance falls to about 0.04 eV. The other spin's edge lies about 0.89 eV higher.", "Holes, whose edge lies at a point near k = (0.51, 0, −0.53): 2.86 mₑ at 2° from c, 23.1 at 2° from the normal to the bc plane and 79 along b, with a harmonic mean of 7.39. Their density-of-states mass, that of one band with both spins which would hold as many carriers as all their valleys do, is 6.11 mₑ. At the edge's own wavevector, the next band of its spin lies 0.08 eV lower. Among the states within 0.1 eV of the edge, that vertical distance falls to zero. The other spin's edge lies about 1.64 eV lower.", "HSE06 puts the valence top at zone-boundary point k = (0.5, 0.5, −0.5), so the holes' masses may differ from these.", "The gap of these bands, 0.74 eV, is well under HSE06's, 2.10, but HSE06 can overstate the gaps of such compounds, so either may be the nearer.", "The remaining notes are on the crystal's structure and ground state.", "The crystal's structure is within 0.1 Å of space group C2/c.", "The crystal's relaxation began in space group C2/c with 18 atoms in the primitive cell, and didn't keep that symmetry.", "The magnetic order is undecided, since the lowest states are too close to rank with confidence.", "The gap depends on the order: in r²SCAN+U+rVV10 and on the same k-points, another state, with opposed spins and no net moment, has a gap that is 0.18 eV wider."], "on_the_method": {"known_error": "We have no test on magnets or on crystals of molecules or on bands as narrow as its electrons' and holes', whose masses depend strongly on the functional and the U, and whose real carriers often hop as small polarons."}}, "run_times": {"this_property": ["r²SCAN+U+rVV10 single point with band energies, 5 runs (18 atoms, 96 k-points, spin-polarised): from 31 s (bands at 46 k-points) to 2.9 min (bands at 320 k-points) on 16 vCPUs (Intel Xeon), summing to 7.5 min.", "BoltzTraP2, band interpolation and Boltzmann transport (18 atoms, 4 bands, 247 irreducible k-points): 3 s on 4 vCPUs (AMD EPYC).", "Together these used 2.0 vCPU-hours."]}}